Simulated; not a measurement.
{"formula": "Nd2Te3", "space_group": "Pnma", "property": "relaxed structure and ground state", "method": {"name": "AM05", "program": "VASP 6.6.1", "in_general": "The crystal is relaxed with density functional theory in VASP, a plane-wave PAW code, using AM05, a GGA functional, with spin. DFT starts from a learned potential's guess (PET-MAD or PET-OMat) where that lies near the starting structure, and from the starting structure too where the guess goes far. A few collinear magnetic orders are tried wherever a moment survives, and the relaxation keeps the starting symmetry unless such an order lowers it. All this is at 0 K, for perfectly ordered crystals, without zero-point energy, spin–orbit coupling, a Hubbard U or long-range dispersion forces. VASP gives the energies, forces and stresses, and our own optimiser moves the atoms and the cell, with the stress corrected for the finite cutoff.", "caveats": ["Holding 4f in the core can leave false steps in formation energy against La and Lu, which keep it in the valence. We haven't measured them in AM05. A frozen 4f shell overstates the lanthanides' contraction. In our r²SCAN tests against measured cells, insulators' volumes were typically 2% too large with Pr or Nd and 1 to 2% too small with Dy to Tm, against 0.5% too large with Y, La or Lu.", "Our PAW files hold the 4f electrons of Nd in the core, as those of a trivalent ion, so its 4f moments and levels are left out unless a method treats that shell by name."]}, "notes": ["Nd is calculated as trivalent, with its 4f electrons held in the core, so their moment and levels are left out.", "Holding 4f in the core can leave false steps in formation energy against La and Lu, which keep it in the valence. We haven't measured them in AM05. A frozen 4f shell overstates the lanthanides' contraction. In our r²SCAN tests against measured cells, insulators' volumes were typically 2% too large with Pr or Nd and 1 to 2% too small with Dy to Tm, against 0.5% too large with Y, La or Lu."], "structure": {"cell": {"a": 12.221, "b": 4.374, "c": 11.771}, "sites": [["Nd", "4c", 0.0175, 0.25, 0.1869], ["Nd", "4c", 0.1971, 0.25, 0.4957], ["Te", "4c", 0.1203, 0.25, 0.941], ["Te", "4c", 0.2745, 0.25, 0.1992], ["Te", "4c", 0.4588, 0.25, 0.8782]], "relaxed_in": "AM05", "starting_structure": "a measured one from the Crystallography Open Database", "before_relaxation": {"space_group": "Pnma", "cell": {"a": 12.186, "b": 4.387, "c": 11.869}, "sites": [["Nd", "4c", 0.0153, 0.25, 0.1876], ["Nd", "4c", 0.196, 0.25, 0.4993], ["Te", "4c", 0.1196, 0.25, 0.9431], ["Te", "4c", 0.274, 0.25, 0.2], ["Te", "4c", 0.4562, 0.25, 0.8764]]}}, "values": {"volume_Å3_per_atom": 31.46, "density_g_per_cm3": 7.09, "formation_energy_eV_per_atom": -1.454, "band_gap_eV": 0.0, "magnetic_order_without_4f_moments": "none"}, "measured": ["Measured at 153 K: a = 12.186 Å, b = 4.387 Å and c = 11.869 Å (Ijjaali and Ibers, Acta Crystallographica C, 2002; COD 2012921). The relaxed volume is 0.8% smaller. In the measured cell, the relaxed fractional coordinates put every atom within 0.05 Å of its measured place."], "notes_on_the_results": {"notes": ["Relaxed Nd₂Te₃: space group Pnma, 20 atoms in the primitive cell, 31.46 Å³ per atom, 7.09 g/cm³", "Neighbours: Nd1 has 7 Te at 3.14 to 3.26 Å. Nd2 has 8 Te at 3.19 to 3.62 Å. Te1 has 5 Nd (2 at 3.14, 1 at 3.16 and 2 at 3.19 Å). Te2 has 5 Nd (1 at 3.14, 3 at 3.26 and 1 at 3.62 Å). Te3 has 5 Nd (2 at 3.15, 2 at 3.21 and 1 at 3.27 Å).", "Formation energy: −1.454 eV per atom, from double hcp Nd (space group P6_3/mmc) and trigonal Te (space group P3_121).", "Magnetism: no moments survive from a start with parallel spins. Nd's 4f moment is left out, since its 4f electrons are held in the core.", "Band gap (AM05): none, as the valence and conduction bands overlap, by at least 0.08 eV. The density of states at the Fermi level, averaged over about 0.1 eV, is 0.05 per eV per atom."]}, "run_times": {"this_calculation": ["The learned potential PET-OMat, first guess at the structure, which DFT may not use (20 atoms): 19 s on 4 vCPUs (Intel Xeon).", "VASP, AM05 single point, 2 runs (20 atoms): 60 s (12 k-points, spin-polarised, light settings) and 65 s (32 k-points) on 32 vCPUs (AMD EPYC).", "The learned potential PET-OMat, finite-difference Hessian to precondition DFT's relaxation (20 atoms): 12 s on 4 vCPUs (Intel Xeon).", "VASP, AM05 relaxation (20 atoms, 20 k-points, 3 steps): 7.2 min on 32 vCPUs (AMD EPYC).", "VASP, AM05 single point with band energies (20 atoms, 32 k-points, bands at 257 k-points): 10 min on 32 vCPUs (AMD EPYC).", "Together these used 10 vCPU-hours."]}}